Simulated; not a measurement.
{"formula": "CsRb2AuO2", "space_group": "Pnma", "property": "Mössbauer parameters", "of": {"nucleus": "197Au"}, "method": {"name": "r²SCAN+rVV10", "program": "dft", "known_error": "Those of linear gold(I) were 11 to 38% too small, and those of square-planar gold(III) up to 1.9 mm/s off, most of all where the measured one is near zero."}, "notes": ["Spin–orbit coupling is left out, which can move the gradients at and beside Au. In our tests it moved some heavy elements' by next to nothing, and Bi's in Bi₂Se₃ by over half.", "The line was fitted to shifts from −1.47 to +2.45 mm/s, so one outside that range may be further off.", "The remaining notes are on the crystal's structure and ground state.", "In our tests on compounds of Rh, Ir, Pd, Pt or Au with oxygen or a halogen, the gap in r²SCAN+rVV10 was typically 30 to 50% narrower than HSE06's, which may itself be too wide.", "With spin–orbit coupling a gap in r²SCAN+rVV10 is usually too narrow, so it needn't be nearer the real one than the gap without."], "structure": {"cell": {"a": 12.734, "b": 7.554, "c": 6.307}, "sites": [["Cs", "4c", 0.0997, 0.25, 0.1964], ["Rb", "8d", 0.1379, 0.0002, 0.6683], ["Au", "4c", 0.3783, 0.25, 0.6899], ["O", "4c", 0.2724, 0.25, 0.4549], ["O", "4c", 0.4805, 0.25, 0.9309]], "relaxed_in": "r²SCAN+rVV10", "starting_structure": "a guess, made by putting other elements into another crystal's structure, and relaxing or resizing it with learned potentials"}, "values": {"sites": {"Au": {"isomer_shift_mm_per_s": null, "quadrupole_splitting_mm_per_s": -6.19, "Vzz_1e21_V_per_m2": -58.4, "asymmetry": 0, "Vzz_axis": "towards a neighbouring O"}}}, "ground_state": {"method": "r²SCAN+rVV10", "program": "dft", "energy_above_hull_meV_per_atom": 0, "magnetic_order": "none"}, "notes_on_the_results": {"notes": ["The parameters are for atoms at rest. Velocities are for the γ ray of 77.3 keV. The splitting has the sign of eQVzz, for the ground level's tabulated quadrupole moment Q of +547 mb (Stone, IAEA, INDC(NDS)-0833, 2021).", "At Au the isomer shift comes out as +4.54 mm/s.", "By Löwdin's projections in the DFT code, Au's d orbitals hold 9.46 electrons, and dxy + dx²−y² − (dxz + dyz)/2 − dz² is +0.44, with z along the axis of Vzz. These counts move charge from anions to cations, so they compare only between sites with like neighbours, and to about 0.03 electron. A positive imbalance makes Vzz more positive, but uneven p orbitals, which aren't counted, often outweigh it.", "The isomer shift is against a source in Pt, from the density at the nucleus by a straight line that is fitted to the measured shifts of 12 sites. It misses those by nearly a fifth of their range, so the shift isn't given as a value."]}, "run_times": {"this_property": ["r²SCAN+rVV10 single point with electric field gradients (24 atoms, 90 k-points): 43 s on 4 vCPUs (Intel Xeon).", "r²SCAN+rVV10 single point (24 atoms, 90 k-points): 31 s on 16 vCPUs (Intel Xeon).", "Together these used 11 vCPU-minutes."]}}